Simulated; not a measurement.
{"material": "amorphous Hf₅₀Sc₅₀ oxide", "nominal_atomic_percent": {"Hf": 18.18, "O": 63.64, "Sc": 18.18}, "how_its_cells_were_made": "The learned potential PET-MAD-S 1.6 cooled 6 melts of about 99 atoms (starting temperature 3900 to 4400 K) at 86 to 97 K/ps, with its pressure corrected to DFT's, to 45% of their starting temperature, and then to 300 K in a few ps. VASP, in r²SCAN+rVV10 without spin, then relaxed each glass's atoms and volume at 0 K. Springs kept the hot anions from pairing. So fast a quench leaves more disorder than a real glass has, and the composition may really crystallise or unmix.", "cell": "Number 4 of 6. One cell's values scatter about the glass's.", "atoms_in_the_cell": {"Hf": 18, "O": 63, "Sc": 18}, "structure": {"method": "A learned potential's quench, last relaxed in r²SCAN+rVV10 by our DFT code.", "cubic_cell_side_angstrom": 10.564, "positions_angstrom": {"Hf": [[8.0, 4.24, 6.13], [7.27, 8.41, 9.92], [1.51, 7.98, 10.11], [5.59, 2.55, 1.16], [1.42, 9.23, 5.71], [3.95, 8.78, 7.88], [8.8, 2.9, 2.47], [3.23, 2.9, 9.33], [3.53, 5.07, 2.01], [5.27, 7.91, 2.19], [2.95, 1.58, 5.99], [6.24, 1.38, 8.2], [9.07, 9.72, 7.6], [9.83, 6.48, 7.62], [8.91, 7.05, 1.8], [8.04, 4.55, 10.21], [10.56, 10.13, 2.38], [5.04, 4.28, 6.89]], "O": [[2.24, 3.5, 1.71], [7.25, 4.09, 1.56], [3.22, 7.13, 9.14], [2.6, 10.33, 7.06], [9.54, 5.53, 0.63], [3.42, 5.2, 6.13], [7.79, 0.68, 6.88], [2.48, 7.71, 6.74], [6.16, 5.23, 5.43], [4.53, 1.08, 2.06], [4.36, 2.39, 7.56], [10.16, 6.55, 3.41], [4.57, 0.84, 5.07], [10.0, 1.44, 8.68], [4.56, 6.49, 0.93], [7.16, 6.76, 2.7], [7.52, 0.65, 4.26], [5.31, 10.32, 7.54], [9.27, 0.13, 1.07], [8.97, 8.14, 0.22], [2.11, 1.46, 10.14], [0.19, 9.3, 8.89], [2.02, 0.46, 4.6], [4.7, 6.33, 3.41], [0.62, 5.21, 6.67], [3.64, 9.02, 1.77], [1.84, 6.21, 1.08], [1.83, 2.24, 7.61], [4.94, 3.76, 2.75], [2.77, 9.55, 9.56], [7.03, 6.27, 10.36], [10.39, 0.03, 6.29], [8.53, 6.21, 5.96], [2.78, 8.47, 4.25], [1.43, 4.08, 9.38], [5.66, 9.35, 3.63], [7.67, 10.34, 9.2], [4.4, 3.99, 0.2], [3.86, 4.72, 8.49], [9.0, 4.64, 8.27], [8.33, 7.79, 8.19], [10.35, 8.07, 6.43], [0.72, 8.52, 1.35], [10.02, 1.36, 3.4], [4.79, 1.47, 10.0], [0.67, 6.61, 8.98], [7.97, 3.76, 4.13], [7.35, 1.58, 1.62], [2.05, 3.05, 4.82], [2.26, 5.75, 3.71], [6.67, 2.94, 6.84], [0.33, 8.93, 4.03], [1.81, 0.45, 2.05], [8.74, 8.9, 2.92], [6.31, 5.41, 7.95], [6.39, 9.1, 1.01], [7.77, 8.82, 5.94], [9.53, 3.06, 0.5], [0.03, 3.81, 2.93], [7.13, 2.69, 9.68], [5.64, 7.89, 8.72], [9.66, 3.07, 6.07], [5.04, 8.04, 6.16]], "Sc": [[1.46, 7.42, 2.89], [6.72, 7.18, 6.86], [0.1, 3.23, 7.93], [0.71, 4.45, 0.72], [6.23, 10.2, 5.5], [3.72, 6.86, 5.1], [5.0, 6.04, 9.63], [0.85, 4.69, 4.65], [1.46, 2.21, 3.08], [1.29, 0.42, 8.65], [6.4, 5.0, 3.38], [2.29, 5.8, 7.83], [3.71, 10.32, 3.48], [3.37, 0.21, 0.59], [8.72, 1.32, 10.24], [9.09, 1.26, 5.34], [7.3, 10.31, 2.49], [9.17, 7.91, 4.71]]}}, "density": {"method": "The volume that VASP's r²SCAN+rVV10 gave after the learned potential's quench.", "known_error": "It was 4% from the measured density (root mean square) in 45 oxide glasses and dense films.", "g_per_cm3": 7.09}, "thermal_conductivity": {"method": "Calculated by the harmonic theory of Allen and Feldman, in r²SCAN+rVV10 without spin, by our plane-wave PAW DFT code. That relaxed the cell's atoms again at its volume, to 0.003 eV/Å, and found its force constants by perturbation theory, at 500 eV and Γ. They were interpolated to 4×4×4 wavevectors, with the long-ranged forces of the Born charges. A mode's diffusivity sums its couplings to the others by the heat flux, and we gave that sum's delta function a Gaussian's standard deviation of 1.2 meV, which is four spacings of the lower half of the modes. The modes have Bose–Einstein statistics, and the structure is frozen at every temperature. Anharmonicity, the long free paths of sound waves, any electrons' heat and a film's interfaces are left out.", "known_error": "It usually reads low, and it failed its check on films. For about 55 bulk oxide glasses at room temperature, it gave a median 0.8 of the measured value, and 0.65 to 1.1 for eight in ten. About a quarter of those were measured as diffusivities, which we multiplied by our own heat capacities. For 19 oxide and nitride films the median was 0.8 too, but that range was 0.5 to 1.6, and it predicted the changes between one laboratory's films no better than assuming none. In–Zn and In–Ga–Zn oxides read 0.45 to 0.75, and no oxide of Hf or Zr could be checked. Other temperatures are nearly unchecked, and the cold values can be much lower still, as Si₃N₄'s was at 100 K.", "at_300_k_w_per_m_k": 0.932, "along_x_y_and_z_at_300_k_w_per_m_k": [0.923, 0.926, 0.947], "by_temperature_w_per_m_k": {"100 K": 0.424, "150 K": 0.617, "200 K": 0.761, "250 K": 0.862, "300 K": 0.932, "400 K": 1.02, "500 K": 1.06, "600 K": 1.09}}, "dielectric_response": {"method": "Perturbation theory in r²SCAN+rVV10 by our DFT code, on a shifted 2×2×2 mesh, with the ions' part from the harmonic modes at Γ. One soft mode can dominate that part in a cell.", "known_error": "These weren't themselves checked against measurements. In 356 oxide cells both constants were a median 2% above those of a method in VASP, whose static constant erred by about 25% against measured oxides. That one was 1.6 to 1.8 times too high for five of nine films with much La or Zr, and only 0.4 to 0.6 of the four highest measured constants, those of Nb₂O₅, SrTa₂O₆, LaLuO₃ and a bismuth borate.", "electronic_dielectric_constant": 4.43, "static_dielectric_constant": 22.1, "mean_born_charges_e": {"Hf": 5.02, "O": -2.51, "Sc": 3.76}}, "run_times": ["r²SCAN+rVV10 relaxation, perturbation theory with a field and Allen–Feldman sums in our DFT code (99 atoms): 677 s on 16 vCPUs (AMD EPYC)."]}